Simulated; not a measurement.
{"formula": "CuGa", "space_group": "C2/m", "property": "optical response and colour of a metal", "method": {"name": "r²SCAN", "program": "dft", "known_error": "In our tests on 21 metals, its reflectance near 633 nm missed the measured one by 4 percentage points in the median, but by 19 to 28 in copper, TiN and AuAl₂, and in an earlier test by 38 in VN."}, "notes": ["The spectrum is that of independent particles, without local fields or spin–orbit coupling. The free electrons' damping isn't calculated, but taken as 0.1 eV. The transitions between bands are smeared by 0.1 eV, and their lifetimes, which would smooth peaks and dips, are left out.", "A reflectance is a flat surface's at normal incidence, and the colour is that of its mirror reflection in daylight. They and ε are means over polarisations. The film is free-standing and has that mean ε, and the sunlight is AM1.5G. The sphere is far smaller than the wavelength, and a value for a range is a mean over photon energy.", "r²SCAN puts the filled d bands of Cu too high, so any transitions from them begin too low, in a true metal by some tenths of an eV.", "The lowest plasmon is taken as the first energy at which ε₁ rises through zero with an ε₂ under 2, or under 5 if that zero is sharp. The strongest peak of energy loss can lie far higher. Over 8 eV ε₁ often grazes zero, so the plasmon can be many eV wide, and another zero could have counted. Its energy hasn't been tested against measurement."], "structure": {"cell": {"a": 8.191, "b": 3.001, "c": 5.861, "beta": 128.96}, "sites": [["Cu", "4i", 0.1918, 0, 0.1154], ["Ga", "4i", 0.4356, 0, 0.6688]], "relaxed_in": "r²SCAN", "starting_structure": "a calculated one from the Alexandria database"}, "values": {"unscreened_plasma_energy_of_free_electrons_eV": 7.63, "least_unscreened_plasma_energy_over_polarisations_eV": 7.3, "polarisation_of_plasmon_and_onset": "none, as they are those of the mean ε", "lowest_plasmon_eV": 14.35, "interband_onset_eV": null, "reflectance_percent": {"450 nm": 68, "550 nm": 66, "633 nm": 69, "650 nm": 69}, "permittivity_at_633_nm": {"ε1": -14, "ε2": 28}, "interband_ε2": {"0.5 eV": 40, "0.75 eV": 30, "1 eV": 22, "1.25 eV": 29, "1.5 eV": 32, "2 eV": 26, "3 eV": 14, "5 eV": 6.5}, "plasmonic_quality_−ε1/ε2_at_633_nm": 0.52, "colour_CIELAB": {"L*": 85, "a*": 2, "b*": -1, "C*": 2}, "sunlight_absorbed_by_an_opaque_piece_percent": 29, "daylight_through_a_10_nm_film_percent": 16, "width_of_hyperbolic_range_eV": 0.0, "absorption_of_a_small_sphere_in_water_um2_per_um3": {"400 to 700 nm": 11, "700 to 1350 nm": 3.9}, "mean_interband_ε2_from_800_to_2500_nm": 29}, "ground_state": {"method": "r²SCAN", "program": "dft", "energy_above_hull_meV_per_atom": 54, "magnetic_order": "none"}, "notes_on_the_results": {"notes": ["The free electrons' plasma energy is 7.63 eV (8.0 at 60° from a, 7.6 along b and 7.3 at 21° from c). With the transitions between bands, the lowest plasmon lies at 14.35 eV, where the mean ε₁ rises through zero and ε₂, with the free electrons' part, is 0.66.", "Up to 8 eV, the mean ε₂ of the transitions between bands has a local peak of 34 at 1.6 eV. It is already over 1 at 0.3 eV, the lowest energy that is looked at, so no onset is given. A clear window, in which it stays under 1 just above the plasmon, is looked for only where the plasmon lies under 5 eV.", "At 633 nm, by axis, ε is −22 + 30i along b, −14 + 29i at 60° from c and −7.8 + 24i at 21° from a. Depending on the polarisation, the reflectance runs from 63 to 75%, a contrast of 11 points by the unrounded values.", "The absorption of a small sphere of it in water has no strong, clear peak between 0.5 and 5 eV, but rises to 82 μm² per μm³ by 5 eV. The sphere's plasmon needs ε₁ near −3.5 and a small ε₂.", "The remaining notes are on the crystal's structure and ground state.", "The crystal lies 54 meV per atom above another structure of this formula, one from our own calculations in space group C2/m too but with its atoms arranged differently."]}, "run_times": {"this_property": ["r²SCAN single point with independent-particle optics (4 atoms, 1,080 k-points, 52 bands, k·p interpolation between the k-points): 2.3 min on 4 vCPUs (Intel Xeon)."]}}